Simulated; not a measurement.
{"formula": "K3NaCr2Br9", "space_group": "P-3m1", "property": "refractive index and optical absorption", "method": {"name": "r²SCAN+U+rVV10 by independent particles, moved to HSE06's gap, without excitons, local fields, phonons or spin–orbit coupling", "program": "dft", "known_error": "We have no test on magnets, and in our tests on 54 other crystals with direct gaps over 1.2 eV, it missed the refractive index measured below the gap by 3% on average."}, "notes": ["In a magnet one shift for all transitions is crude, and those within an ion's own shell, which colour many such crystals, are missing. Its magnetic order, with its orbitals, has less symmetry than the given structure, and so adds to any difference between polarisations. Domains, or warmth, would average that part out.", "HSE06 can hold up moments and open a false gap in a compound that is really a metal, as many with one d electron or a mixed valence are.", "The onsets share the error of HSE06's gap. In our tests on 44 magnetic insulators of 3d metals, HSE06 missed the measured gap, mostly an edge of absorption, by 0.7 eV on average, and was usually too wide.", "The remaining notes are on the crystal's structure and ground state.", "In our tests on five chlorides and bromides, the gap in r²SCAN with a U was up to 1.5 eV too narrow.", "r²SCAN+U+rVV10 can choose the wrong magnetic order, or give one to a crystal that really has none."], "caution": "Some of these results are doubtful; see the notes after them.", "structure": {"cell": {"a": 7.432, "c": 9.195}, "sites": [["K", "1a", 0, 0, 0], ["K", "2d", "1/3", "2/3", 0.344], ["Na", "1b", 0, 0, 0.5], ["Cr", "2d", "1/3", "2/3", 0.8358], ["Br", "3e", 0.5, 0, 0], ["Br", "6i", 0.1724, 0.8276, 0.6813]], "relaxed_in": "r²SCAN+U+rVV10 (U = 1 eV on Cr)", "starting_structure": "a calculated one from the Alexandria database"}, "values": {"refractive_index_at_long_wavelengths": 2.84, "electronic_permittivity": 8.04, "refractive_index_at_589_nm": 1.83, "refractive_index_at_589_nm_by_polarisation": {"across c": 1.88, "along c": 1.74}, "birefringence_at_long_wavelengths": 1.595, "birefringence_at_589_nm": 1.054, "abbe_number": null, "onset_of_direct_absorption_at_1_per_μm_eV": 0.45, "onset_above_band_gap_eV": 0.02, "onset_of_direct_absorption_at_10_per_μm_eV": 0.58, "direct_absorption_at_589_nm_per_μm": 2.7, "efficiency_of_an_ideal_solar_cell_0.5_μm_thick_by_direct_absorption_percent": 10.9}, "ground_state": {"method": "r²SCAN+U+rVV10", "program": "dft", "energy_above_hull_meV_per_atom": 55, "magnetic_order": "ferromagnetic", "kind_of_order_is_decided_in_this_method": false}, "notes_on_the_results": {"notes": ["Every transition is moved up by 0.21 eV, which makes the least direct gap 0.43 eV, as in HSE06. That is also its band gap.", "The transition across r²SCAN+U+rVV10's least direct gap, at L, is weak: its Kane energy 2|p|²/m is 0.77 eV, as a mean over polarisations (0.84 across c and 0.62 along c). No transition at that point up to 3.0 eV higher has a mean Kane energy of 1 eV.", "Some polarisation reaches 1 per μm at 0.43 eV, and at 0.57 eV all of them do, a spread of 0.15 eV.", "Up to 7 eV, the mean ε₂, smoothed by 0.1 eV, has peaks of 9.5 at 0.6 eV, 2.4 at 1.4 eV, 1.4 at 2.5 eV and 3.3 at 5.2 eV.", "Light of 589 nm lies above the direct gap, so the index there is the real part of a complex one, which we haven't tested and which can change fast with the wavelength. The mean index rises by 0.0586 from 656 to 486 nm, for an Abbe number of 14.3, which doesn't count, since the crystal absorbs at or near those wavelengths.", "Sunlight (AM1.5G) offers 66.8 mA/cm² above the band gap of 0.43 eV, of which a film 500 nm thick on a mirror, with no reflection at its front, absorbs 65.9. With only the radiative loss of a perfect absorber with that gap, a film's efficiency would be 10.9%.", "The order of its spins splits polarisations that the given structure makes alike, so the spread of the onsets is unsure, and the birefringence may owe something to that order.", "Where absorption is strong near so narrow a direct gap, a small error in that gap changes the index greatly, even at long wavelengths. So the index, the permittivity and any birefringence may be far off.", "The remaining notes are on the crystal's structure and ground state.", "The magnetic order is undecided, since an order that lay near or below parallel spins in rougher runs has no final run on this structure.", "A distortion to a lower symmetry strains the crystal by up to 1.1% and shifts atoms by up to 0.06 Å, which is averaged out in the structure that is given."]}, "run_times": {"this_property": ["HSE06 single point with band energies, 3 runs (15 atoms, 3×3×3 k-mesh, spin-polarised): from 31 s to 60 s (both of those: bands at 13 k-points) on 32 vCPUs, summing to 2.5 min.", "PBEsol+U single point, 2 runs (15 atoms, 8 k-points, spin-polarised): 7 s each on 4 vCPUs (AMD EPYC).", "PBEsol+U search for the lowest filling of the orbitals (15 atoms, 8 k-points, spin-polarised, light settings): 21 s on 4 vCPUs (AMD EPYC).", "r²SCAN+U+rVV10 single point with independent-particle optics (15 atoms, 100 k-points, 155 bands, k·p interpolation between the k-points, spin-polarised): 64 s on 16 vCPUs (AMD EPYC).", "r²SCAN+U+rVV10 single point with independent-particle optics (15 atoms, 100 k-points, 1 k-point for the optics, 30 empty bands, spin-polarised): 39 s on 16 vCPUs (AMD EPYC).", "Together these used 1.8 vCPU-hours."]}}